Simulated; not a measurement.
{"formula": "CsAgLaBr5", "space_group": "C2/c", "property": "electric field gradients and quadrupole couplings", "method": {"name": "r²SCAN+rVV10", "program": "dft", "known_error": "In our tests on 74 crystals, 83 quadrupole couplings of various elements lay typically 10% from the measured ones, and within 25% four times in five, though small ones can be far off."}, "notes": ["The gradients are for atoms at rest. Vzz is the tensor's principal value of largest size. A coupling is the size of eQVzz/h, for the isotope's tabulated quadrupole moment Q (Stone, IAEA, INDC(NDS)-0833, 2021). A site's number counts its element's sites in the structure's order.", "The remaining notes are on the crystal's structure and ground state.", "r²SCAN+rVV10 puts Cu's and Ag's filled d levels too high, so such a compound's gap is typically 1 to 2 eV too narrow, and can close."], "caution": "Some of these results are doubtful; see the notes after them.", "structure": {"cell": {"a": 9.297, "b": 12.946, "c": 10.72, "beta": 108.12}, "sites": [["Cs", "4e", 0, 0.3637, 0.25], ["Ag", "4e", 0, 0.6765, 0.25], ["La", "4a", 0, 0, 0], ["Br", "4e", 0, 0.0905, 0.25], ["Br", "8f", 0.1171, 0.2031, 0.6019], ["Br", "8f", 0.1882, 0.4262, 0.958]], "relaxed_in": "r²SCAN+rVV10", "starting_structure": "a calculated one from the Alexandria database"}, "values": {"sites": {"Cs": {"Vzz_1e21_V_per_m2": 5.72, "asymmetry": 0.75, "isotope": "133Cs", "quadrupole_coupling_size_MHz": 0.475, "highest_NQR_line_MHz": 0.096}, "Ag": {"Vzz_1e21_V_per_m2": -3.61, "asymmetry": 0.41}, "La": {"Vzz_1e21_V_per_m2": 4.33, "asymmetry": 0.9, "isotope": "139La", "quadrupole_coupling_size_MHz": 21.6, "highest_NQR_line_MHz": 4.22}, "Br1": {"Vzz_1e21_V_per_m2": 7.43, "asymmetry": 0.61, "Vzz_axis": "along c", "isotope": "79Br", "quadrupole_coupling_size_MHz": 55.5, "highest_NQR_line_MHz": 29.4}, "Br2": {"Vzz_1e21_V_per_m2": 12.1, "asymmetry": 0.23, "Vzz_axis": "at 17° to its shortest bond (to Ag)", "isotope": "79Br", "quadrupole_coupling_size_MHz": 90.0, "highest_NQR_line_MHz": 45.4}, "Br3": {"Vzz_1e21_V_per_m2": 13.4, "asymmetry": 0.49, "Vzz_axis": "towards a neighbouring Ag", "isotope": "79Br", "quadrupole_coupling_size_MHz": 99.9, "highest_NQR_line_MHz": 52.0}}}, "ground_state": {"method": "r²SCAN+rVV10", "program": "dft", "energy_above_hull_meV_per_atom": 86, "magnetic_order": "none"}, "notes_on_the_results": {"notes": ["By Löwdin's projections, Br1's p orbital along the axis of Vzz holds 1.72 electrons, and the two across it 1.83 each on average; Br2's p orbital along the axis of Vzz holds 1.76 electrons, and the two across it 1.84 each on average; Br3's p orbital along the axis of Vzz holds 1.76 electrons, and the two across it 1.85 each on average. These counts move charge from anions to cations, so they compare only between sites with like neighbours, and to about 0.03 electron. In our tests an imbalance of under 0.2 electron followed the gradient poorly.", "Where the asymmetry is near 1, Vzz's sign and axis say little."]}, "run_times": {"this_property": ["r²SCAN+rVV10 single point with electric field gradients (16 atoms, 63 k-points): 15 s on 16 vCPUs (Intel Xeon).", "r²SCAN+rVV10 single point (16 atoms, 63 k-points): 23 s on 16 vCPUs (Intel Xeon).", "Together these used 10 vCPU-minutes."]}}